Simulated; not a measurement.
{"formula": "AuSn2Te", "space_group": "R-3m", "property": "orbital make-up of the electronic states", "method": {"name": "r²SCAN+rVV10, with Löwdin's projections of the states", "program": "our DFT code", "known_error": "In our tests on 61 crystals, our DFT code and VASP agreed within 0.05 eV on a centre and 1 point on a share nine times in ten, but another choice of orbitals often changes a share by 10 to 60% of itself, and typically moves a centre by 0.1 eV, or by 0.3 for an early metal's d and 0.7 for a metal's p."}, "notes": ["Our DFT code projects the states on free atoms' orbitals, made orthogonal by Löwdin's method, and our own script averages over energy, so counts and shares are approximate.", "A shell's centre is the mean energy of the middle 80% of its filled states, over all its element's atoms, and its marks are the means around their 10% and 90% points. Its count includes its share of the bonds, so a formally empty shell has one too.", "Energies are from the Fermi level, and states are counted down to −12 eV, or −17 for Sn 5s, Sn 5p, Te 5s and Te 5p. A shell may have gaps between its marks, so its centre is a mean and needn't be a level. Weight in a distant band can pull a mark far out, and the centre too.", "Densities of states are of both spins, and are converged to about 5%, except beside narrow peaks and in dips. Those at the Fermi level are averaged over about 0.1 eV, so beside a steep edge they take in its tail.", "The rest of the states lies in shells that aren't named, such as most elements' outer s, or in no orbital, as between the atoms. Most metals' empty p shells aren't projected on, so their neighbours' counts and shares take in part of that weight.", "These states are calculated without spin–orbit coupling, which would split Au 5d, Sn 5p and Te 5p."], "values": {"filled_shells": {"Au 5d": {"electrons_per_atom": 9.6, "centre_eV": -5.09, "lower_mark_eV": -6.2, "upper_mark_eV": -3.9}, "Sn 5s": {"electrons_per_atom": 1.7, "centre_eV": -6.84, "lower_mark_eV": -9.7, "upper_mark_eV": -1.6}, "Sn 5p": {"electrons_per_atom": 2.4, "centre_eV": -3.59, "lower_mark_eV": null, "upper_mark_eV": -0.6}, "Te 5s": {"electrons_per_atom": 1.8, "centre_eV": -11.58, "lower_mark_eV": -12.7, "upper_mark_eV": -6.5}, "Te 5p": {"electrons_per_atom": 4.1, "centre_eV": -3.21, "lower_mark_eV": -6.8, "upper_mark_eV": -1.2}}, "states_at_the_fermi_level_per_eV_per_atom": 0.42, "mean_states_per_eV_per_atom_in_ranges_from_the_fermi_level": {"−1.5 to 0 eV": 0.38, "−0.3 to 0 eV": 0.4, "0 to 0.3 eV": 0.42, "0 to 1.5 eV": 0.46}, "shares_at_the_fermi_level_percent": {"Sn 5p": 62, "Te 5p": 15, "Sn 5s": 9, "Au 5d": 4, "Te 5s": 2, "the rest": 8}, "states_at_the_fermi_level_per_eV_per_atom_of_its_element": {"Au 5d": 0.063, "Sn 5s": 0.073, "Sn 5p": 0.52, "Te 5s": 0.04, "Te 5p": 0.25}}, "structure": {"cell": {"a": 4.178, "c": 20.769}, "sites": [["Au", "3a", 0, 0, 0], ["Sn", "6c", 0, 0, 0.2626], ["Te", "3b", 0, 0, 0.5]], "relaxed_in": "r²SCAN+rVV10", "starting_structure": "a calculated one from the Alexandria database"}, "ground_state": {"method": "r²SCAN+rVV10", "program": "our DFT code", "energy_above_hull_meV_per_atom": 46, "magnetic_order": "none"}, "notes_on_the_results": {"notes": ["Part of Sn 5p lies far down, among the s bands, which pull its lower mark down to −8.6 eV, so that isn't given as a value.", "Within 1.5 eV of the Fermi level the density of states, per eV and atom and averaged over about 0.1 eV, is highest (0.53) at +1.10 eV. Within 1.5 eV of the Fermi level it is lowest (0.32) at −0.65 eV."]}, "run_times": {"this_property": ["Our DFT code, r²SCAN+rVV10 single point with density of states (4 atoms, 10×10×10 k-mesh, 18×18×18 k-mesh for the density of states): 11 s on 16 vCPUs (AMD EPYC)."]}}